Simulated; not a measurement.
{"formula": "Na2PtH6", "space_group": "Fm-3m", "property": "point defect", "of": {"defect": "Na vacancy"}, "method": {"name": "HSE06 supercell at one k-point, with the atoms held where r²SCAN left them after a search in PBEsol, and corrected for its size", "program": "VASP 6.6.1, with our DFT code for the band gap and the permittivities, and pydefect 0.10.1 for the correction", "known_error": "This sort of defect wasn't checked systematically, but donors' levels deeper than 0.1 eV were 0.3 eV from measured ones on average, and anion vacancies' 0.5 eV; it binds localised holes less deeply than our study in r²SCAN, by up to 2 eV in the widest gaps."}, "notes": ["Charges from +1 to −1 were calculated, in a supercell of 72 atoms whose images lie 10.3 Å apart. There, at one mean-value k-point, away from Γ, VASP relaxed eight defect structures with PBEsol, and then, with r²SCAN, the best at each charge that the defect held. A relaxation stops, often at its first step in the second functional, once it is predicted to gain under 4 meV more in the first or 8 meV in the second, and that gain is counted. One that runs out of steps may have up to 50 meV left. The size correction (after Kumagai and Oba) uses a static permittivity of 6.6.", "Only the nearest neighbours are listed, so longer bonds may be left out.", "In such a compound of Pt, HSE06's gap may be too wide as well as too narrow, and the levels' depths err with it.", "The remaining notes are on the crystal's structure and ground state.", "The gap in r²SCAN is typically 20 to 30% too narrow, by our tests.", "With spin–orbit coupling a gap in r²SCAN is usually too narrow, so it needn't be nearer the real one than the gap without."], "caution": "Some of these results are doubtful; see the notes after them.", "values": {"host_band_gap_eV": 4.61, "stable_charges": [1, -1], "further_charges_may_be_stable": true, "transition_levels": [{"charges": "+1/-1", "above_valence_band_eV": 2.0, "below_conduction_band_eV": 2.61}]}, "structure": {"cell": {"a": 7.266}, "sites": [["Na", "8c", 0.25, 0.25, 0.25], ["Pt", "4a", 0, 0, 0], ["H", "24e", 0.2251, 0, 0]], "relaxed_in": "r²SCAN", "starting_structure": "a calculated one from the Materials Project"}, "ground_state": {"method": "r²SCAN", "program": "our DFT code", "energy_above_hull_meV_per_atom": 0, "magnetic_order": "none"}, "notes_on_the_results": {"notes": ["VASP then ran HSE06 on three of the defect's structures and on the perfect cell, with the atoms held. Those are the states that were stable in r²SCAN or might become so, and the hybrid hasn't tested any other charge. The valence-band top is the perfect cell's highest level, moved by r²SCAN's step from its k-point to the true top, and the gap of 4.6 eV is HSE06's by our DFT code. These values leave out spin–orbit coupling, which narrows the ground state's gap by 0.15 eV.", "As the Fermi level rises through the gap, the defect's charge goes from +1 to −1. (+1/−1) lies 2.00 eV above the valence-band top and 2.61 eV below the conduction-band bottom. It takes more than one electron at once (negative U), and there the charge 0 lies 0.60 eV higher.", "Counting from the valence-band top, the study from r²SCAN's energies, in the same gap, has (+1/0) unsettled at 1.70 eV; (0/−1) at 2.03 eV. That study's energy at a charge of 0 isn't plain r²SCAN's, whose self-interaction tends to spread a carrier. The trapped hole's energy is taken from its orbital, as calculated in the same structure without that carrier.", "At a charge of −1, its 12 nearest H (at first 2.58 Å away) move by under 0.05 Å on average. At a charge of +1, one H atom nearby moves 2.8 Å towards the site, and then has 1 H at 0.92 Å, while one other H atom moves 1.7 Å towards the site.", "With self-interaction taken out, the study in r²SCAN traps a hole 2.03 eV from the valence-band top, at a charge of 0. Methods can differ by half an eV or more on such a carrier, even on one structure.", "At a charge of +1 at least one starting structure didn't settle, or rearranged the whole cell, and is left out.", "The study in r²SCAN has these doubts, which the hybrid hasn't tested. With the Fermi level at the valence-band top, Pt on Na's site and a distant vacancy of Pt together cost 3.5 eV less, so there this vacancy may turn into such a pair."]}, "run_times": {"this_property": ["Our DFT code, r²SCAN single point (9 atoms, 5×5×5 k-mesh): 3 s on 4 vCPUs (Intel Xeon 6975P-C).", "Our DFT code, HSE06 single point with band energies (9 atoms, 4×4×4 k-mesh, bands at 1 k-point): 6 s on 16 vCPUs (Intel Xeon).", "Our DFT code, r²SCAN single point with band energies (9 atoms, 6×6×6 k-mesh, bands at 4 k-points): 5 s on 4 vCPUs (Intel Xeon).", "Our DFT code, r²SCAN DFPT Γ-point phonons, permittivity and Born charges with their ground state (9 atoms, 5×5×5 k-mesh, further k-points of its own for the field's response): 14 s on 4 vCPUs (Intel Xeon).", "pydefect, finite-size charge corrections, 17 runs: 2 to 3 s each on 4 vCPUs (AMD EPYC), summing to 43 s.", "Its runs, timed or not, include those on the perfect crystal, and the semilocal search for the defect's structures."]}}